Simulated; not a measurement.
{"property": "formation energy and charge levels of a defect in a 2D semiconductor or insulator", "host": "monolayer MoSi₂N₄ (MoSi₂N₄ type (α₁))", "formula": "MoSi2N4", "defect": "Al on a site of Si", "symbol": "Al_Si", "series": ["Atoms on a site of Si, in monolayer MoSi₂N₄, with what is put in changing", "Monolayers with Al on the site of a cation, with the host changing"], "method": "Plane-wave PAW DFT in our DFT code, on a free-standing monolayer that repeats only in its plane, with no symmetry and no vibrations. r²SCAN+rVV10 made 63 rough relaxations in a cell of 112 sites at one k-point, from different sites, remade bonds, random moves and net spins, and from the lowest neutral shapes among 120 relaxations in a learned potential. The search had no starts from the learned potential PET-MAD. In 3,051 other cases its starts gave a neutral form over 0.1 eV (4% of a typical gap) below the other first starts' in 1.0%, and such a form of another defect in 2.4%. That test covered only neutral states. r²SCAN+rVV10 relaxed the lowest few at each charge in the main cell of 252 sites at Γ, and HSE06, which has no dispersion here, relaxed the lowest few of those, and each charge's shape at the next. r²SCAN+rVV10 also tried HSE06's lowest. rev-vdW-DF2 relaxed only r²SCAN+rVV10's lowest, or failing that HSE06's. Each of these three functionals has its own lattice, which is held. Forces were brought under 0.025 eV/Å. The charges from −2 to +2 were tried. The screened hybrid is a single point on HSE06's structure. It is r²SCAN with a share of exact exchange that follows the sheet's calculated screening, from 10% at short range to 100% at long range. Spin–orbit coupling is only in the values that name it, which are single points with any moment along the normal. Each listed charge's lowest state in the main cell was tested by our DFT code's search for lower electronic states. A charged cell is corrected to a lone defect by our own form of the dielectric-slab correction (after Komsa and others, Phys. Rev. X 4, 031044), with r²SCAN+rVV10's static polarisabilities and the far atoms' potentials.", "lab_check_and_known_error": "This kind missed its lab check for levels, sites and ionisation energies, and passed it for the type of doping. The levels were measured by tunnelling in Mo and W dichalcogenides on substrates, while these sheets are free, and are themselves uncertain by 0.1 to 0.35 eV. With spin–orbit shifts added, HSE06's one-electron levels missed 21 measured depths by 0.30 eV on average (14% of the gap, against a mark of 10%), mostly by being shallower, and ordered 87% of clearly different pairs rightly. Its charge transition levels missed 12 by 0.29 eV (15%), the screened hybrid's by 0.27 (14%), and both ordered only 55% rightly. HSE06 had the measured type of doping in 24 of 26 cases, and the site, shape or spin in 10 of 14, some of them measured on thicker crystals, and two hosts' ionisation energies missed by 3% on average. Before doubtful measurements were set aside those were 25 of 29, 10 of 15 and, for three hosts, 6%. No formation energy was checked against a measurement. In r²SCAN+rVV10, and mostly in Mo and W dichalcogenides, a cell about twice as large moved formation energies and levels by 0.02 eV on average (under 1% of the mean energy or gap), though a shallow carrier's can move by 0.2. In that functional VASP repeated 49 formation energies to 0.02 eV on average (0.7% of their mean size), and 99 levels to under 0.01 eV (0.3% of the gap). In 59 cases from across this kind, a search with three times the starts found an HSE06 state that was over 0.1 eV lower (4% of a typical gap) at 10 of 195 charges, by up to 0.85 eV, though at none in a Mo or W dichalcogenide.", "definitions": "A defect counts as named while its guests stay near their sites and no other atom leaves its own by most of a bond. Other defects of the same atoms, such as swaps, weren't searched in full. Charge transition levels are thermodynamic, between the lowest shapes and spins found at each charge, and include the weakly screened energy of charging a sheet in vacuum. Of the band gaps, only the screened hybrid's and G₀W₀'s have that energy too, so a level just beyond another method's edge (a negative depth) can be inside a free sheet's gap. The screened hybrid's depths can be a few tenths of an eV too large, as its gap is mostly wider than G₀W₀'s and lacks spin–orbit coupling. A substrate or a dielectric would narrow the gap, and make donors and acceptors shallower. A carrier spreads over the cell if its mean weight on the outer half of the atoms is over 60% of that on all. A charge that is only such a carrier isn't counted, and a method that doesn't hold a charge has no value for its levels. A defect that is positive at mid-gap acts as a donor, and one that is negative as an acceptor, while a neutral one may still be a deep trap. There two charges are given where a level lies within 0.1 eV, and a neutral defect's spread carrier counts as given up. The screening length is 2π times the in-plane polarisability. One-electron levels are Kohn–Sham eigenvalues above that method's valence band, aligned by the far atoms with no charge correction. They're among the ten bands on either side of the last filled one, less those that spread over the cell. Without spin or spin–orbit coupling each holds two electrons. HSE06's solid reservoirs have r²SCAN+rVV10's cells, which are scaled to its own minimum unless they hold layers, chains or molecules. In a limit that is rich in one of the host's elements, the monolayer sets the other's, and no further compound is considered. A method in which the monolayer is unstable against its elements has no such limits. Heights count from the bent sheet, and nearest atoms are in Å from the defect's middle, with z along the normal. Moments are Hirshfeld's. A small v is a vacancy.", "notes": ["At the charge +2, r²SCAN+rVV10 didn't hold a further hole at the defect.", "At the charge +1, r²SCAN+rVV10 didn't hold a further hole at the defect.", "At the charge -2, r²SCAN+rVV10 didn't hold a further electron at the defect."], "host_values": {"lattice_constants_Å": {"HSE06": [2.883], "r²SCAN+rVV10": [2.89], "rev-vdW-DF2": [2.903]}, "bonds_in_HSE06_Å": {"Si–N": [1.73, 1.74], "Mo–N": [2.07]}, "band_gap_eV": {"HSE06": 2.28, "screened hybrid": 2.85, "r²SCAN+rVV10": 1.9, "rev-vdW-DF2": 1.77, "r²SCAN+rVV10 with spin–orbit coupling": 1.9, "G₀W₀ from r²SCAN, on HSE06's structure": 2.65}, "valence_band_from_the_vacuum_eV": {"HSE06": -5.79, "screened hybrid": -6.03, "r²SCAN+rVV10": -5.47, "rev-vdW-DF2": -5.58, "r²SCAN+rVV10 with spin–orbit coupling": -5.47}, "static_screening_length_in_r²SCAN+rVV10_Å": 49.4, "formation_energy_eV_per_formula_unit": {"HSE06": -7.01, "r²SCAN+rVV10": -7.9, "rev-vdW-DF2": -7.17}}, "formation_energy_when_neutral_eV": {"caution": "Some of these results are doubtful; see the notes after them.", "from fcc Al and diamond-structure Si": {"HSE06": 0.62, "r²SCAN+rVV10": 0.26, "rev-vdW-DF2": 0.14}, "notes_on_the_results": {"caution": ["A carrier spreads over the cell, so this value depends on the cell's size. In r²SCAN+rVV10 it moves by +0.11 eV from Γ to the zone's boundary."]}}, "charge_with_the_Fermi_level_at_mid_gap": {"HSE06": "-1", "screened hybrid": "-1", "r²SCAN+rVV10": "-1", "rev-vdW-DF2": "-1"}, "charges_stable_within_the_gap": {"HSE06": [0, -1], "screened hybrid": [0, -1]}, "charge_transition_levels": [{"transition": "(0/-1)", "caution": "Some of these results are doubtful; see the notes after them.", "from_the_vacuum_eV": {"HSE06": -5.34, "screened hybrid": -5.27, "r²SCAN+rVV10": -5.09, "rev-vdW-DF2": -5.21, "r²SCAN+rVV10 with spin–orbit coupling": -5.09}, "above_the_valence_band_eV": {"HSE06": 0.45, "screened hybrid": 0.76, "r²SCAN+rVV10": 0.38, "rev-vdW-DF2": 0.38, "r²SCAN+rVV10 with spin–orbit coupling": 0.38}, "below_the_conduction_band_eV": {"HSE06": 1.83, "screened hybrid": 2.09, "r²SCAN+rVV10": 1.52, "rev-vdW-DF2": 1.39, "r²SCAN+rVV10 with spin–orbit coupling": 1.52}, "notes_on_the_results": {"caution": ["A carrier spreads over the cell, so this is a shallow, band-like level whose depth is mostly set by the cell's size, above all in the screened hybrid. In r²SCAN+rVV10 it moves by -0.11 eV from Γ to the zone's boundary."]}}], "agreement_of_the_methods": "HSE06, r²SCAN+rVV10 and rev-vdW-DF2 agree on the sign of the formation energy from the elements, and span 0.48 eV, or 77% of the largest. HSE06, screened hybrid, r²SCAN+rVV10 and rev-vdW-DF2 agree on its charge at mid-gap. From the vacuum, the 4 functionals' (0/-1) levels span 0.25 eV, or 11% of HSE06's gap.", "states": [{"charge": 0, "method": "HSE06", "net_spin_μB": 1, "structure": "One Al lies 0.10 Å outwards from a site of Si, with 4 N at 1.83 (×3) and 1.88 Å.", "Bader_charges_e": ["Al +2.50"], "holes_spread_over_the_cell": 1, "one_electron_levels_in_the_gap_eV": {"HSE06": [], "r²SCAN+rVV10 with spin–orbit coupling": []}, "nearest_atoms": ["Al 0.00 0.00 3.09", "N 0.00 0.00 1.21", "N 1.54 -0.89 3.54", "N 0.00 1.78 3.54", "N -1.54 -0.89 3.54", "Si -1.43 2.51 2.99", "Si 1.46 -2.49 2.99", "Si 2.89 -0.02 2.99", "Si 1.43 2.51 2.99", "Si -2.89 -0.02 2.99", "Si -1.46 -2.49 2.99"]}, {"charge": -1, "method": "HSE06", "net_spin_μB": 0, "structure": "One Al lies 0.10 Å outwards from a site of Si, with 4 N at 1.84 (×3) and 1.87 Å.", "Bader_charges_e": ["Al +2.50"], "one_electron_levels_in_the_gap_eV": {"HSE06": [], "r²SCAN+rVV10 with spin–orbit coupling": []}, "charge_correction_eV": 1.12, "nearest_atoms": ["Al 0.00 0.00 3.08", "N 0.00 0.00 1.21", "N 1.54 -0.89 3.55", "N 0.00 1.78 3.55", "N -1.54 -0.89 3.55", "Si -1.43 2.51 2.99", "Si 1.46 -2.49 2.99", "Si 2.89 -0.02 2.99", "Si 1.43 2.51 2.99", "Si -2.89 -0.02 2.99", "Si -1.46 -2.49 2.99"]}], "run_times": ["r²SCAN+rVV10 single point in our DFT code (112 atoms): 21 s on 4 vCPUs (AMD EPYC).", "r²SCAN+rVV10 rough relaxations of the search, up to eight in turn, in our DFT code, 13 runs (112 atoms): 147 to 3,543 s each on 4 vCPUs (AMD EPYC 9755).", "relaxations with a learned potential, and not DFT (112 atoms): 5 s on one shared H100.", "r²SCAN+rVV10 single point in our DFT code, 4 runs (252 atoms): 46 to 239 s each on 16 vCPUs (AMD EPYC, AMD EPYC 9755).", "r²SCAN+rVV10 relaxation in our DFT code, 5 runs (252 atoms): 182 to 403 s each on 16 vCPUs (AMD EPYC 9755).", "HSE06 single point in our DFT code (252 atoms): 15 s on one H200.", "HSE06 relaxation in our DFT code, 2 runs (252 atoms): 17 to 26 s each on one H100.", "HSE06 search for a lower electronic state in our DFT code, 2 runs (252 atoms): 55 to 76 s each on one H100.", "r²SCAN+rVV10 search for a lower electronic state in our DFT code, 2 runs (252 atoms): 647 to 822 s each on 16 vCPUs (AMD EPYC 9755).", "screened hybrid single point in our DFT code (252 atoms): 31 s on one H200.", "screened hybrid single point with a search for a lower electronic state in our DFT code, 2 runs (252 atoms): 55 to 152 s each on one H100.", "rev-vdW-DF2 single point in our DFT code (252 atoms): 52 s on 16 vCPUs (AMD EPYC).", "rev-vdW-DF2 relaxation with a search for a lower electronic state in our DFT code, 2 runs (252 atoms): 168 to 517 s each on 16 vCPUs (AMD EPYC 9755).", "r²SCAN+rVV10 spin–orbit single point in our DFT code (252 atoms): 25 s on one H200.", "r²SCAN+rVV10 spin–orbit single point with a search for a lower electronic state in our DFT code, 2 runs (252 atoms): 30 to 51 s each on one H100."]}